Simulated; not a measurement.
{"subject": "a clean grain boundary", "material": "Ga2O3 (β phase)", "boundary": "(111) twin boundary", "method": "Plane-wave PAW DFT in our DFT code, at 0 K, without vibrations or spin–orbit coupling. The cell is a periodic bicrystal of 130 atoms, with two equivalent boundaries about 17 Å apart. r²SCAN relaxed its atoms (to 0.01 eV/Å, from a shaken start in place of the program's test for saddles) and its third vector, with the other two held at r²SCAN's bulk lattice. The boundary's energy is the bicrystal's excess over the perfect crystal, on the same k-points in the plane. The work of separation is the energy to part one boundary into two faces in the same repeat, so it has no plastic work and no larger reconstruction. The faces are as the cut leaves them, and may keep part of the boundary. r²SCAN relaxed the faces on a coarser mesh, and their energy is on the bicrystal's. The values in HSE06 and PBEsol are single points on r²SCAN's structures, scaled evenly to each method's own bulk volume. The bicrystal's mesh has 10 k-points (8 in HSE06), a Gaussian smearing of 0.01 eV is extrapolated to none, and the smooth cutoff's middle is 540 eV in r²SCAN, 510 eV in HSE06 and 510 eV in PBEsol. The search for lower electronic states was on for these energies.", "search": "Potentials only proposed the structures. 3,371 trials, many with annealing, varied the grains' slide and the boundary's number of atoms, in repeats of up to 2 coincidence cells, at the crystal's own composition. Most ran on the learned potential NEP89, and the learned potential PET-MAD ranked the best. The first two searches, which were independent, did not end on the same energy. r²SCAN relaxed 4 candidates, and this is the lowest that ended soundly, or the simplest within 0.003 J/m² plus 0.7% of it. The cut is the weakest that the potential found among 51 flat and wavy ones, with the two weakest compared in r²SCAN.", "lab_check": "Too few measurements could be compared to pass or fail our energies of oxides' boundaries. The mean error of r²SCAN was 0.83 J/m² for 2 loosely measured polycrystals, MgO and Al₂O₃ (45% of their size). Two or three ordered boundaries stood for each.", "our_tests": "These are of samples from all our crystals. Of 62 boundaries searched again, about three times as long and from other seeds, 4 fell by 3 to 5% in energy and no other by over 1%. In 30, grains 1.7 times as thick changed the energy by 1.3% on average (at most 6.5%), and the excess volume by 0.03 Å (10% of its mean). Relaxing 13 again, with no symmetry and the program's own tolerances and test for saddles, left 12 within 0.5%, while one grain of the other transformed. On six, VASP's r²SCAN was within 3% of our DFT code's in the work of separation, and in the energy within 4%, or 0.003 J/m² for a twin of 0.02.", "doubts": ["Its work of separation is an upper bound, as a larger repeat or a further search may find a weaker cut."], "geometry": {"relation": "The upper grain is the lower one turned by 180° about the boundary's normal.", "disorientation_deg": 66, "lower_grain's_directions": {"x": "[01-1]"}, "r²SCAN_lattice_constants_A": [12.257, 3.04, 5.809], "r²SCAN_beta_deg": 103.8, "space_group": "C2/m", "in_series": ["twins by 180° about the boundary's normal"]}, "boundary_energy_J_m2": {"r²SCAN": 0.742, "HSE06": 0.779, "PBEsol": 0.664}, "work_of_separation_J_m2": {"r²SCAN": 2.35, "HSE06": 2.05, "PBEsol": 2.13}, "agreement": "The methods agree on the sign of the boundary's energy, and span 15% of r²SCAN's value. The methods agree on the sign of the work of separation, and span 13% of r²SCAN's value.", "r²SCAN_plain_faces": {"about": "r²SCAN relaxed the perfect crystal's slab, 14 Å thick or more and in its smallest repeat, at the flat cut on this plane that the potential found weakest. Where the grains' planes differ, it's the mean of their two slabs. Those faces may be polar, and then lie far above the reconstructed ones that a real crystal would have. The work to those faces is the work of that cleaving less the boundary's energy.", "work_of_cleaving_the_perfect_crystal_J_m2": 3.09, "work_of_separation_to_those_faces_J_m2": 2.35}, "r²SCAN_form": {"about": "A bond joins unlike atoms within 2.6 Å, so any between like atoms go uncounted. An atom is disturbed if its nearest shells, of twelve or more atoms, lie, as a root mean square, over a tenth of the shortest bond from their places in either grain. A hole's radius is the distance from its middle to the nearest nucleus. Counts are for one boundary.", "excess_volume_A3_per_A2": -0.01, "repeat_in_coincidence_cells": 1, "repeat's_area_A2": 41.2, "the_boundary's_plane_is": "no mirror or glide plane", "disturbed_atoms_per_nm2": 58.2, "net_bonds_missing_per_nm2": 0.0, "bonds_cut_in_separation_per_nm2": 14.6, "shortest_distances_A": {"bicrystal": {"Ga–Ga": 2.89, "Ga–O": 1.81, "O–O": 2.53}, "bulk": {"Ga–Ga": 3.04, "Ga–O": 1.83, "O–O": 2.62}}, "roomiest_hole's_radius_A": {"bicrystal": 2.03, "bulk": 1.92}}, "r²SCAN_sites": {"about": "The 12 most disturbed of the boundary's unlike sites, and then the bulk's. The bulk's charges and moments are each element's mean.", "columns": ["element", "height_over_the_boundary_A", "in_each_repeat", "bonds", "shortest_bond_A", "mean_bond_A", "voronoi_volume_A3", "bader_charge_e"], "rows": [["Ga", 0.69, 1, 4, 1.83, 1.88, 9.8, 1.95], ["Ga", 0.43, 1, 5, 1.81, 1.97, 8.9, 1.98], ["O", -0.18, 1, 3, 1.83, 1.89, 12.2, -1.33], ["Ga", 0.48, 1, 5, 1.86, 1.97, 9.1, 1.98], ["O", -0.14, 1, 4, 1.93, 2.07, 11.2, -1.31], ["Ga", 0.42, 1, 6, 1.86, 2.01, 8.3, 2.02], ["O", -0.36, 1, 3, 1.85, 1.92, 10.9, -1.32], ["O", -1.32, 1, 3, 1.88, 1.98, 11.7, -1.33], ["O", 1.2, 1, 3, 1.83, 1.88, 12.1, -1.34], ["Ga", -1.85, 1, 4, 1.82, 1.84, 9.7, 1.96], ["Ga", -1.99, 1, 6, 1.91, 2.02, 8.4, 2.02], ["Ga", -2.24, 1, 4, 1.84, 1.86, 9.9, 1.94], ["Ga", "bulk", null, 4, 1.83, 1.84, 9.9, 1.99], ["Ga", "bulk", null, 6, 1.94, 2.0, 8.1, 1.99], ["O", "bulk", null, 3, 1.83, 1.91, 12.2, -1.33], ["O", "bulk", null, 4, 1.87, 2.01, 10.8, -1.33], ["O", "bulk", null, 3, 1.84, 1.87, 11.5, -1.33]]}, "band_edges_eV": {"about": "The bicrystal's levels are of its sampled k-points alone, which can miss their extremes by tenths of an eV, and a level within about 0.05 eV of an edge can't be told from it. The grains' edges are the perfect crystal's, aligned by the potentials at the atoms in their middles, and where the grains differ, the edge nearer to midgap is taken, and their offset alone narrows the cell's gap. A level beyond its edge, or a gap wider than the crystal's, comes from that sampling or the thin grains, and means only that no level was found in the gap there.", "r²SCAN": {"gap": 2.85, "the_perfect_crystal's_gap": 3.03, "highest_filled_level_over_the_valence_edge": -0.03, "lowest_empty_level_over_the_conduction_edge": -0.14, "upper_grain's_edges_over_the_lower's": -0.07}, "HSE06": {"gap": 3.98, "the_perfect_crystal's_gap": 4.18, "highest_filled_level_over_the_valence_edge": -0.02, "lowest_empty_level_over_the_conduction_edge": -0.16, "upper_grain's_edges_over_the_lower's": -0.07}, "PBEsol": {"gap": 2.07, "the_perfect_crystal's_gap": 2.23, "highest_filled_level_over_the_valence_edge": -0.03, "lowest_empty_level_over_the_conduction_edge": -0.13, "upper_grain's_edges_over_the_lower's": -0.06}}, "r²SCAN_other_forms": [{"repeat_in_coincidence_cells": 1, "boundary_energy_J_m2": 0.753, "excess_volume_A3_per_A2": 0.06}, {"repeat_in_coincidence_cells": 1, "boundary_energy_J_m2": 0.76, "excess_volume_A3_per_A2": 0.1}], "r²SCAN_structure": {"about": "The relaxed bicrystal, in Cartesian Å. One boundary lies at z = 16.56, and the other at about 0.", "cell": [[6.556, 0.0, 0.0], [-0.591, 6.286, 0.0], [1.101, 1.296, 33.124]], "atoms": ["O 4.25 0.97 0.09", "O 3.87 3.98 0.99", "O 5.92 6.19 1.06", "O 2.02 1.67 1.12", "Ga 0.51 2.69 1.58", "Ga 3.88 2.13 1.72", "Ga 1.14 6.03 1.83", "Ga 4.50 5.40 1.98", "O 1.20 4.19 2.40", "O 3.62 0.16 2.50", "O 5.60 2.23 2.56", "O 1.32 0.51 3.60", "O 5.14 4.82 3.63", "O 3.29 2.58 3.64", "Ga 1.88 3.73 4.06", "Ga 5.21 2.99 4.29", "Ga 3.10 0.69 4.38", "Ga 5.84 6.22 4.59", "O 2.62 5.13 4.98", "O 5.03 1.10 5.02", "O 0.45 3.15 5.04", "O 2.72 1.39 6.16", "O 4.68 3.45 6.20", "O -0.05 5.68 6.22", "Ga 3.28 4.61 6.61", "Ga 0.07 3.84 6.81", "Ga 4.49 1.57 6.93", "Ga 1.28 0.80 7.14", "O 4.02 6.01 7.53", "O 6.44 1.97 7.55", "O 1.85 4.02 7.59", "O 4.12 2.27 8.71", "O 6.09 4.31 8.75", "O 1.36 6.56 8.77", "Ga 4.68 5.48 9.16", "Ga 1.47 4.72 9.37", "Ga 5.89 2.45 9.48", "Ga 2.69 1.68 9.69", "O 6.01 0.60 10.08", "O 1.28 2.84 10.10", "O 3.25 4.90 10.14", "O 5.52 3.14 11.26", "O 0.93 5.19 11.28", "O 3.35 1.16 11.32", "Ga 6.09 6.35 11.71", "Ga 2.86 5.60 11.92", "Ga 0.75 3.30 12.01", "Ga 4.09 2.55 12.24", "O 2.68 3.70 12.66", "O 0.82 1.47 12.67", "O 4.64 5.78 12.70", "O 0.37 4.06 13.74", "O 2.34 6.12 13.80", "O 4.77 2.10 13.90", "Ga 1.47 0.88 14.32", "Ga 4.23 6.55 14.47", "Ga 2.09 4.16 14.58", "Ga 5.45 3.60 14.72", "O 3.94 4.61 15.18", "O 6.01 6.38 15.24", "O 2.10 2.31 15.31", "O 1.71 5.31 16.21", "O 6.18 3.45 16.38", "O 4.36 0.97 16.43", "Ga 6.58 5.33 16.98", "Ga 3.38 5.08 16.99", "Ga 2.67 1.67 17.04", "Ga 5.86 1.87 17.25", "O 0.91 0.97 17.67", "O 2.85 3.37 17.76", "O 4.91 5.31 17.92", "O 2.57 6.85 18.81", "O 5.33 2.51 18.92", "O 0.62 4.82 18.94", "Ga 2.06 3.71 19.38", "Ga 5.29 4.36 19.57", "Ga 0.83 6.69 19.66", "Ga 4.60 1.10 19.86", "O 1.33 2.26 20.23", "O 5.47 6.30 20.32", "O 3.51 4.26 20.36", "O 1.23 5.99 21.44", "O 5.82 3.91 21.48", "O 3.96 1.68 21.49", "Ga 0.67 2.75 21.88", "Ga 3.87 3.53 22.11", "Ga 6.00 5.80 22.22", "Ga 2.66 6.56 22.44", "O 6.48 1.36 22.81", "O 4.06 5.40 22.85", "O 2.09 3.34 22.87", "O 6.38 5.10 24.00", "O 4.41 3.05 24.04", "O 1.99 7.10 24.07", "Ga 5.82 1.89 24.44", "Ga 2.46 2.66 24.65", "Ga 4.60 4.92 24.77", "Ga 1.25 5.69 24.99", "O 4.48 6.77 25.36", "O 2.66 4.53 25.39", "O 7.24 2.48 25.43", "O 4.97 4.24 26.56", "O 3.00 2.18 26.58", "O 0.59 6.23 26.61", "Ga 3.82 7.31 26.98", "Ga 1.06 1.78 27.20", "Ga 3.19 4.06 27.32", "Ga 6.40 4.83 27.54", "O 3.10 5.90 27.93", "O 1.25 3.67 27.94", "O 5.84 1.60 27.98", "O 3.56 3.32 29.07", "O 1.60 1.29 29.10", "O 5.74 5.33 29.19", "Ga 2.46 6.48 29.56", "Ga 5.65 7.18 29.76", "Ga 1.78 3.22 29.85", "Ga 5.01 3.87 30.05", "O 6.44 2.77 30.48", "O 1.74 5.08 30.50", "O 3.91 7.02 30.61", "O 2.16 2.28 31.50", "O 4.22 4.21 31.67", "O 6.16 6.61 31.75", "Ga 1.21 5.71 32.17", "Ga 4.40 5.92 32.38", "Ga 3.69 2.51 32.43", "Ga 7.05 2.26 32.44", "O 2.70 6.61 33.00", "O 0.88 4.13 33.04"]}, "run_times": ["search for the boundary's low forms, on the learned potential NEP89 (in LAMMPS) and the learned potential PET-MAD, 4 runs: 1,314 to 1,744 s each on 16 vCPUs (AMD EPYC).", "r²SCAN relaxation of the bulk, in our DFT code (10 atoms): 30 s on 16 vCPUs (AMD EPYC).", "r²SCAN relaxation of one form of the boundary, with single points of it and of the perfect crystal, in our DFT code, 4 runs (120 to 130 atoms): 131 to 714 s each on 16 vCPUs (AMD EPYC, Intel Xeon).", "r²SCAN single points of the bicrystal and the perfect crystal, in our DFT code, 3 runs (120 to 130 atoms): 147 to 479 s each on 16 vCPUs (Intel Xeon).", "search for the weakest cut, on the learned potential PET-MAD (130 atoms): 234 s on 16 vCPUs (AMD EPYC).", "r²SCAN relaxation and single point of the cleaved cell, in our DFT code, 3 runs (60 to 130 atoms): 164 to 298 s each on 16 vCPUs (AMD EPYC, Intel Xeon).", "HSE06 relaxation of the bulk, in our DFT code (10 atoms): 154 s on 16 vCPUs (AMD EPYC).", "HSE06 single points of the bicrystal and the perfect crystal, in our DFT code (130 atoms): 66 s on one H100.", "HSE06 single point of the cleaved cell, in our DFT code (130 atoms): 56 s on one H100.", "PBEsol relaxation of the bulk, in our DFT code (10 atoms): 39 s on 16 vCPUs (AMD EPYC).", "PBEsol single points of the bicrystal and the perfect crystal, in our DFT code (130 atoms): 121 s on 16 vCPUs (AMD EPYC).", "PBEsol single point of the cleaved cell, in our DFT code (130 atoms): 265 s on 16 vCPUs (Intel Xeon).", "search for the perfect crystal's weakest flat cut, on the learned potential PET-MAD (60 atoms): 115 s on 8 vCPUs (AMD EPYC)."]}